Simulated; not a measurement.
{"formula": "La2Ru2Ir3B4", "space_group": "Fmmm", "property": "Bader charges", "method": {"name": "r²SCAN, with Bader's analysis of the density", "program": "our DFT code", "known_error": "In our tests on over 100 crystals, our DFT code's and VASP's mean charges of an element differed by 0.01 e in the median, and by about 0.3 e at most, in perchlorates, where our DFT code's match a calculation with all the electrons."}, "notes": ["Sites are numbered by element in the order of the structure's list, and are given only where an element's atoms differ by 0.05 e or more.", "A Bader charge is not an oxidation state: in a salt it's usually smaller, and in an alloy it also counts how the atoms share the space.", "Our own script averages the atoms' charges, and gives any maximum of the density on a bond between two like atoms of a non-metal or metalloid to those atoms.", "Electrons between the atoms, as in an electride, count as an atom's unless the density has a maximum there.", "The values leave out spin–orbit coupling."], "structure": {"cell": {"a": 5.56, "b": 9.934, "c": 11.486}, "sites": [["La", "8i", 0, 0, 0.3611], ["Ru", "8e", 0.25, 0.25, 0], ["Ir", "4a", 0, 0, 0], ["Ir", "8f", 0.25, 0.25, 0.25], ["B", "16m", 0, 0.1647, 0.1279]], "relaxed_in": "r²SCAN", "starting_structure": "a calculated one from the Open Quantum Materials Database"}, "values": {"mean_charges_e": {"La": 1.57, "Ru": -0.18, "Ir": -0.81, "B": -0.09}, "charges_of_unlike_sites_e": {"Ir1": -0.85, "Ir2": -0.79}, "mean_basin_volumes_Å3": {"La": 19.3, "Ru": 15.4, "Ir": 18.7, "B": 8.2}}, "ground_state": {"method": "r²SCAN", "program": "our DFT code", "energy_above_hull_meV_per_atom": 0, "magnetic_order": "none"}, "run_times": {"this_property": ["Our DFT code, r²SCAN single point with Bader charges (11 atoms, 640 k-points): 21 s on 16 vCPUs (AMD EPYC)."]}}